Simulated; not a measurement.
{"formula": "BaAcON", "space_group": "Pca2_1", "property": "electric field gradients and quadrupole couplings", "method": {"name": "r²SCAN+rVV10", "program": "dft", "known_error": "In our tests on 74 crystals, 83 quadrupole couplings of various elements lay typically 10% from the measured ones, and within 25% four times in five, though small ones can be far off."}, "notes": ["The gradients are for atoms at rest. Vzz is the tensor's principal value of largest size. A coupling is the size of eQVzz/h, for the isotope's tabulated quadrupole moment Q (Stone, IAEA, INDC(NDS)-0833, 2021).", "We haven't compared a gradient at Ac with measurement, so the known error doesn't cover it.", "The values leave out spin–orbit coupling.", "The remaining notes are on the crystal's structure and ground state.", "With spin–orbit coupling a gap in r²SCAN+rVV10 is usually too narrow, so it needn't be nearer the real one than the gap without."], "caution": "Some of these results are doubtful; see the notes after them.", "structure": {"cell": {"a": 7.787, "b": 8.938, "c": 5.614}, "sites": [["Ba", "4a", 0.0877, 0.1247, 0], ["Ac", "4a", 0.0827, 0.6246, -0.0036], ["O", "4a", 0.0752, 0.1327, 0.5164], ["N", "4a", 0.0899, 0.6159, 0.5312]], "relaxed_in": "r²SCAN+rVV10", "starting_structure": "a calculated one from the Open Quantum Materials Database"}, "values": {"sites": {"Ba": {"Vzz_1e21_V_per_m2": 2.26, "asymmetry": 0.89, "isotope": "137Ba", "quadrupole_coupling_size_MHz": 12.9, "highest_NQR_line_MHz": 7.26}, "Ac": {"Vzz_1e21_V_per_m2": 4.52, "asymmetry": 0.65}, "O": {"Vzz_1e21_V_per_m2": -0.7, "asymmetry": 0.25, "isotope": "17O", "quadrupole_coupling_size_MHz": 0.432, "highest_NQR_line_MHz": 0.128}, "N": {"Vzz_1e21_V_per_m2": 1.0, "asymmetry": 0.17, "Vzz_axis": "towards a neighbouring Ba", "isotope": "14N", "quadrupole_coupling_size_MHz": 0.494, "highest_NQR_line_MHz": 0.391}}}, "ground_state": {"method": "r²SCAN+rVV10", "program": "dft", "energy_above_hull_meV_per_atom": 67, "magnetic_order": "none"}, "notes_on_the_results": {"notes": ["By Löwdin's projections, N's p orbital along the axis of Vzz holds 1.34 electrons, and the two across it 1.37 each on average. These counts move charge from anions to cations, so they compare only between sites with like neighbours, and to about 0.03 electron. In our tests an imbalance of under 0.2 electron followed the gradient poorly.", "Where the asymmetry is near 1, Vzz's sign and axis say little.", "The remaining notes are on the crystal's structure and ground state.", "The crystal's relaxation moved far from the starting structure.", "At its size, the gap in r²SCAN+rVV10 is typically 20 to 40% too narrow, by our tests, and can be under half the real one."]}, "run_times": {"this_property": ["r²SCAN+rVV10 single point with electric field gradients (16 atoms, 120 k-points): 41 s on 16 vCPUs (Intel Xeon).", "r²SCAN+rVV10 single point (16 atoms, 120 k-points): 33 s on 16 vCPUs (Intel Xeon).", "Together these used 20 vCPU-minutes."]}}